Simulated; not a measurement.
{"formula": "Pb2OI2", "space_group": "C2/m", "property": "orbital make-up of the electronic states", "method": {"name": "r²SCAN+rVV10, with Löwdin's projections of the states", "program": "our DFT code", "known_error": "In our tests on 61 crystals, our DFT code and VASP agreed within 0.05 eV on a centre and 1 point on a share nine times in ten, but another choice of orbitals often changes a share by 10 to 60% of itself, and typically moves a centre by 0.1 eV, or by 0.3 for an early metal's d and 0.7 for a metal's p."}, "notes": ["Our DFT code projects the states on free atoms' orbitals, made orthogonal by Löwdin's method, and our own script averages over energy, so counts and shares are approximate.", "A shell's centre is the mean energy of the middle 80% of its filled states, over all its element's atoms, and its marks are the means around their 10% and 90% points. Its count includes its share of the bonds, so a formally empty shell has one too.", "What a shell has below the lowest energy that is counted, as in the 2s bands of N, O and F, is left out, so its count can be short.", "Energies are from the valence-band top, and states are counted down to −12 eV, or −17 for Pb 6s. A shell may have gaps between its marks, so its centre is a mean and needn't be a level. Weight in a distant band can pull a mark far out, and the centre too.", "The shares of the highest filled and the lowest empty state are means over any states that are degenerate with them. Those within 0.3 eV can differ, since a flatter band nearby can outweigh that state.", "The rest of the states lies in shells that aren't named, such as most elements' outer s, or in no orbital, as between the atoms.", "These states are calculated without spin–orbit coupling, which would split I 5p and Pb 6p.", "The remaining notes are on the crystal's structure and ground state.", "The gap in r²SCAN+rVV10 is typically 20 to 30% too narrow, by our tests.", "With spin–orbit coupling a gap in r²SCAN+rVV10 is usually too narrow, so it needn't be nearer the real one than the gap without."], "structure": {"cell": {"a": 13.206, "b": 6.571, "c": 9.584, "beta": 125.83}, "sites": [["Pb", "4i", 0.0595, 0, 0.3771], ["Pb", "4i", 0.3087, 0, 0.8795], ["O", "4i", 0.1204, 0, 0.6494], ["I", "4i", 0.1858, 0, 0.0909], ["I", "4i", 0.4079, 0, 0.6365]], "relaxed_in": "r²SCAN+rVV10", "starting_structure": "a calculated one from the Alexandria database"}, "values": {"filled_shells": {"Pb 6s": {"electrons_per_atom": 1.9, "centre_eV": -6.34, "lower_mark_eV": -8.1, "upper_mark_eV": -0.9}, "Pb 6p": {"electrons_per_atom": 1.3, "centre_eV": -2.57, "lower_mark_eV": -6.6, "upper_mark_eV": -1.0}, "O 2p": {"electrons_per_atom": 4.9, "centre_eV": -2.27, "lower_mark_eV": -5.8, "upper_mark_eV": -0.9}, "I 5p": {"electrons_per_atom": 5.3, "centre_eV": -1.57, "lower_mark_eV": -3.2, "upper_mark_eV": -0.5}}, "shares_within_0.3_eV_of_the_valence_band_top_percent": {"I 5p": 55, "Pb 6s": 18, "O 2p": 18, "Pb 6p": 8, "the rest": 1}, "shares_within_0.3_eV_of_the_conduction_band_bottom_percent": {"Pb 6p": 81, "I 5p": 4, "O 2p": 3, "the rest": 12}, "shares_of_the_highest_filled_state_percent": {"I 5p": 47, "O 2p": 22, "Pb 6s": 22, "Pb 6p": 8, "the rest": 1}, "shares_of_the_lowest_empty_state_percent": {"Pb 6p": 84, "I 5p": 3, "O 2p": 1, "the rest": 12}}, "ground_state": {"method": "r²SCAN+rVV10", "program": "our DFT code", "energy_above_hull_meV_per_atom": 40, "magnetic_order": "none"}, "run_times": {"this_property": ["Our DFT code, r²SCAN+rVV10 single point with density of states (10 atoms, 5×5×5 k-mesh, 10×10×10 k-mesh for the density of states): 64 s on 16 vCPUs (Intel Xeon)."]}}